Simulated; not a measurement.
{"formula": "BaPd2P4", "space_group": "I4/mmm", "property": "Seebeck coefficient against doping and temperature", "of": {"carriers": "holes"}, "method": {"name": "Boltzmann equation at a constant relaxation time, on HSE06's bands with spin–orbit coupling, as our own script fitted them to its levels and r²SCAN's", "program": "The DFT code and BoltzTraP2 26.3.1", "known_error": "In our tests on five undoped semimetals at 300 K, it had the wrong sign in two, and missed the measured coefficients by 8 to 79 μV/K, while it gave another, Fe₂VAl, a false gap of about 1 eV. In later tests with the DFT code on ScAs and WSi₂, whose bands overlap by over 1 eV, it had the right signs, and missed their small coefficients by up to 7 μV/K. Our only test on a doped crystal whose bands overlap by over 0.1 eV in r²SCAN was Cu₃SbSe₄, which is really a semiconductor, and there it missed measured coefficients by up to 370 μV/K."}, "notes": ["Each mass is that of one parabolic band with as many holes and the same conductivity or Seebeck coefficient. Those are of the holes alone, and count the undoped crystal's own among them.", "The values without an axis are for grains of all orientations side by side.", "While one sign of carrier conducts, the coefficient depends on how the relaxation time changes with energy, and not on its length. The second set of values has scattering in proportion to the density of states, which in doped crystals missed measurements by more, nearly always falling short, and sometimes had the wrong sign. Among undoped semimetals it had the measured sign in CoSi, NbP, NbAs, TaAs and ScAs, but on r²SCAN's bands not in Fe₂VAl.", "Doping only moves the Fermi level in the static crystal's bands, which is crude at 10²¹ per cm³. Phonon drag and polarons are left out, and whether the crystal can be so doped or so heated isn't calculated."], "caution": "Some of these results are doubtful; see the notes after them.", "structure": {"cell": {"a": 6.845, "c": 5.962}, "sites": [["Ba", "2a", 0, 0, 0], ["Pd", "4d", 0, 0.5, 0.25], ["P", "8j", 0.2732, 0.5, 0]], "relaxed_in": "r²SCAN", "starting_structure": "a calculated one from the Materials Project"}, "values": {"net_doping_per_cm3": [1e+18, 1e+19, 1e+20, 1e+21], "seebeck_coefficient_microvolt_per_K": {"300 K": [24, 24, 24, 18], "600 K": [37, 38, 38, 33], "900 K": [37, 37, 39, 42]}, "seebeck_coefficient_with_scattering_by_density_of_states_microvolt_per_K": {"300 K": [-1, -1, 0, -3], "600 K": [-11, -11, -10, -7], "900 K": [-15, -15, -15, -11]}, "seebeck_coefficient_by_axis_microvolt_per_K": {"a": {"300 K": [28, 28, 27, 19], "600 K": [44, 44, 44, 36], "900 K": [43, 43, 45, 46]}, "c": {"300 K": [13, 13, 12, 12], "600 K": [19, 19, 20, 23], "900 K": [18, 18, 20, 28]}}, "conductivity_over_relaxation_time_1e18_per_ohm_m_s": {"300 K": [140, 140, 150, 190], "600 K": [140, 140, 150, 190], "900 K": [150, 150, 150, 180]}, "conductivity_over_relaxation_time_by_axis_1e18_per_ohm_m_s": {"a": {"300 K": [160, 160, 170, 230], "600 K": [160, 160, 170, 220], "900 K": [170, 170, 170, 210]}, "c": {"300 K": [110, 110, 110, 120], "600 K": [110, 110, 110, 120], "900 K": [110, 110, 110, 120]}}, "undoped_seebeck_coefficient_microvolt_per_K": {"300 K": 24, "600 K": 37, "900 K": 37}, "undoped_seebeck_coefficient_with_scattering_by_density_of_states_microvolt_per_K": {"300 K": -1, "600 K": -11, "900 K": -15}, "undoped_seebeck_coefficient_by_axis_microvolt_per_K": {"a": {"300 K": 28, "600 K": 44, "900 K": 43}, "c": {"300 K": 13, "600 K": 19, "900 K": 18}}, "undoped_conductivity_over_relaxation_time_1e18_per_ohm_m_s": {"300 K": 140, "600 K": 140, "900 K": 150}, "undoped_conductivity_over_relaxation_time_by_axis_1e18_per_ohm_m_s": {"a": {"300 K": 160, "600 K": 160, "900 K": 170}, "c": {"300 K": 100, "600 K": 110, "900 K": 110}}, "undoped_carriers_of_each_sign_per_cm3": {"300 K": 7e+20, "600 K": 7.3e+20, "900 K": 8.1e+20}, "fermi_level_below_the_valence_band_top_eV": {"300 K": [0.33, 0.33, 0.34, 0.43], "600 K": [0.32, 0.32, 0.33, 0.42], "900 K": [0.3, 0.3, 0.31, 0.41]}, "conductivity_mass_in_electron_masses": {"300 K": [0.2, 0.2, 0.2, 0.27], "600 K": [0.22, 0.22, 0.22, 0.28], "900 K": [0.25, 0.25, 0.25, 0.31]}, "seebeck_mass_in_electron_masses": {"300 K": [1.2, 1.2, 1.2, 1.1], "600 K": [1.2, 1.2, 1.2, 1.2], "900 K": [1.2, 1.2, 1.2, 1.2]}, "highest_power_factor_over_relaxation_time_1e10_W_per_m_K2_s": {"300 K": 8.6, "600 K": 22, "900 K": 32}, "doping_at_that_power_factor_per_cm3": {"300 K": 1e+17, "600 K": 4e+20, "900 K": 1e+21}, "seebeck_coefficient_at_that_power_factor_microvolt_per_K": {"300 K": 24, "600 K": 37, "900 K": 42}, "overlap_of_these_bands_eV": 0.84}, "ground_state": {"method": "r²SCAN", "program": "dft", "energy_above_hull_meV_per_atom": 21, "magnetic_order": "none"}, "notes_on_the_results": {"notes": ["The bands are r²SCAN's, corrected by a fit to HSE06's own levels at 77 k-points. Near the edges the fit misses a point that is left out of it by about 5 meV, on average.", "The bands have an overlap of 0.84 eV, against an overlap of 0.76 eV in r²SCAN with spin–orbit coupling. A narrow gap or an overlap can change much with the method, and these results with it.", "Within 0.3 eV of their top, the valence bands have maxima at a point near k = (0.5, 0.5, 0.14) (4 valleys), at a point near k = (0.4, 0.4, 0.4) (8 valleys, 0.18 eV lower) and at a point near k = (0, 0, 0.69) (2 valleys, shared by 2 bands, 0.26 eV lower). Here k is in the reciprocal axes of the conventional cell. Valleys with a barrier of under 15 meV between them count as one.", "BoltzTraP2 interpolated the bands from 714 k-points that symmetry leaves distinct, and misses further points in and around the overlap by about 3 meV.", "If the real crystal has a gap, even HSE06 may leave it too narrow or closed, since the structure was relaxed without one, which can move the bonds that set it.", "The undoped crystal's own electrons and holes change the coefficient by 10 μV/K or more up to 10²¹ per cm³ at 300 K, up to 10²¹ at 600 K and up to 10²¹ at 900 K, and the second set's often at heavier doping and lower temperature too. Those values hang on the overlap, and on giving electrons and holes the same relaxation time.", "The undoped values hang on the overlap, and the coefficient above all on the assumption that electrons and holes have the same relaxation time. At 300, 600 and 900 K the two sets disagree even in its sign, so the bands alone don't settle it.", "The highest power factor is sought among the dopings of 10¹⁷ to 10²¹ per cm³ that give the coefficient the carriers' own sign, and leave the Fermi level within 0.5 eV of the overlap. At 300 and 900 K it is still rising at one of those limits. At 300, 600 and 900 K its coefficient is under 100 μV/K in size, so the carriers' own conduction of heat would leave a poor thermoelectric."]}, "run_times": {"this_property": ["r²SCAN+SOC single point with band energies, 9 runs (7 atoms, 360 k-points): from 9 s (bands at 9 k-points) to 52 s (bands at 132 k-points) on 16 vCPUs, summing to 3.1 min.", "Gaussian-process model of a hybrid's correction to the bands, 4 runs: 2 s each on 4 vCPUs (Intel Xeon), summing to 8 s.", "HSE06+SOC single point with band energies, 3 runs (7 atoms, 32 k-points, light settings): from 4.2 min (bands at 20 k-points) to 5.9 min (bands at 28 k-points) on 16 vCPUs (AMD EPYC), summing to 14 min.", "BoltzTraP2, band interpolation and Boltzmann transport (7 atoms, 6 bands, 714 irreducible k-points): 20 s on 4 vCPUs (Intel Xeon).", "BoltzTraP2, band interpolation and search for valleys (7 atoms, 6 bands, 714 irreducible k-points): 17 s on 4 vCPUs (Intel Xeon).", "Together these used 4.7 vCPU-hours."]}}